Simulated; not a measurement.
{"formula": "Bi6ZnO8(SO4)2", "space_group": "C2", "property": "refractive index and optical absorption", "method": {"name": "r²SCAN with spin–orbit coupling, by independent particles, with the shift that would give HSE06's gap without the coupling, and without excitons, local fields or phonons", "program": "dft", "known_error": "In our tests it missed 15 measured gaps of compounds of Tl, Pb or Bi by 0.4 eV on average, mostly too low, and eight refractive indices were 4% too high."}, "notes": ["Each transition is smeared by 0.1 eV, which limits how well an onset is placed.", "Local fields, which are strong in a molecule or a molecular ion, would lower the index most along its bonds, and can halve the birefringence.", "The remaining notes are on the crystal's structure and ground state.", "With spin–orbit coupling a gap in r²SCAN is usually too narrow, so it needn't be nearer the real one than the gap without."], "values": {"refractive_index_at_long_wavelengths": 2.1, "electronic_permittivity": 4.43, "refractive_index_at_589_nm": 2.17, "refractive_index_at_589_nm_by_polarisation": {"at 6° from a": 2.09, "along b": 2.18, "nearly perpendicular to the ab plane": 2.24}, "birefringence_at_long_wavelengths": 0.131, "birefringence_at_589_nm": 0.15, "abbe_number": 23, "onset_of_direct_absorption_at_1_per_μm_eV": 4.04, "onset_above_band_gap_eV": 0.18, "onset_of_direct_absorption_at_10_per_μm_eV": 4.6, "direct_absorption_at_589_nm_per_μm": 0, "efficiency_of_an_ideal_solar_cell_0.5_μm_thick_by_direct_absorption_percent": 0.0}, "structure": {"cell": {"a": 15.268, "b": 5.613, "c": 11.163, "beta": 130.96}, "sites": [["Bi", "4c", 0.0208, 0, 0.6933], ["Bi", "4c", 0.1546, 0.5049, 0.6464], ["Bi", "4c", 0.16, 0.5799, 0.9946], ["Zn", "2a", 0, 0.0087, 0], ["S", "4c", 0.1507, 0.4595, 0.2906], ["O", "2b", 0, 0.2734, 0.5], ["O", "2b", 0, 0.7549, 0.5], ["O", "4c", 0.0696, 0.4878, 0.3207], ["O", "4c", 0.0909, 0.9307, 0.9482], ["O", "4c", 0.1167, 0.2433, 0.1903], ["O", "4c", 0.1381, 0.6706, 0.199], ["O", "4c", 0.163, 0.7319, 0.8139], ["O", "4c", 0.1727, 0.2353, 0.8168], ["O", "4c", 0.2288, 0.9341, 0.5624]], "relaxed_in": "r²SCAN", "starting_structure": "a guess, made by putting other elements into another crystal's structure, and relaxing or resizing it with learned potentials"}, "ground_state": {"method": "r²SCAN", "program": "dft", "energy_above_hull_meV_per_atom": 0, "magnetic_order": "none"}, "notes_on_the_results": {"notes": ["Every transition is moved up by 0.77 eV, which without the coupling would make the least direct gap 4.32 eV, as in HSE06. The coupling narrows r²SCAN's least direct gap by 0.42 eV, to 3.13 eV, which the shift makes 3.91 eV. It narrows r²SCAN's band gap by 0.37 eV, and the same change turns the 4.23 eV in HSE06 into 3.85 eV.", "Some polarisation reaches 1 per μm at 3.95 eV, and at 4.24 eV all of them do, a spread of 0.30 eV. The first polarisation lies at 17° from a and the last at 63° from c, 85° apart.", "Up to 11 eV, the mean ε₂, smoothed, has peaks of 5.8 at 5.7 eV and 5.3 at 8.8 eV.", "Without the coupling, by the same functional and shift, absorption would reach 1 per μm at 4.41 eV, which is 0.18 eV above its band gap of 4.23 eV; the spread between polarisations would be 0.62 eV; the index at 589 nm would be 2.12; the Abbe number would be 28.9; a film's efficiency would be 0.0%.", "The remaining notes are on the crystal's structure and ground state.", "Without spin–orbit coupling, a wide gap in r²SCAN of an oxide of Bi is typically within about 10% of the measured edge of absorption."]}, "run_times": {"this_property": ["r²SCAN single point (25 atoms, 24 k-points): 25 s on 4 vCPUs (AMD EPYC).", "HSE06 single point with band energies (25 atoms, 24 k-points, bands at 4 k-points): 64 s on 16 vCPUs (AMD EPYC).", "r²SCAN+SOC single point with band energies (25 atoms, 24 k-points, with a search for the band edges over many further k-points): 50 s on 16 vCPUs (AMD EPYC).", "r²SCAN+SOC single point with independent-particle optics (25 atoms, 81 k-points, 648-point k-mesh for the optics, 154 empty bands): 37 min on 32 vCPUs (AMD EPYC).", "r²SCAN single point with independent-particle optics (25 atoms, 81 k-points, 648-point k-mesh for the optics, 77 empty bands): 5.6 min on 16 vCPUs (AMD EPYC).", "r²SCAN single point with independent-particle optics (25 atoms, 48 k-points, 77 empty bands): 41 min on 4 vCPUs (AMD EPYC).", "Together these used 24 vCPU-hours."]}}